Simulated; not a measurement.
{"formula": "KInPu2Cl8", "space_group": "P2/m", "property": "relaxed structure and formation energy", "method": {"name": "r²SCAN+rVV10", "program": "dft", "known_error": "On compounds of Pa to Cm in our tests, with or without rVV10, it missed over 50 measured formation enthalpies by 0.07 to 0.08 eV per atom and 147 volumes by 2.2% on average."}, "notes": ["The values with spin–orbit coupling rest on a further run, with no atom moved and the spins started along c. All the others leave it out. With Pa to Cm we haven't tested the coupling's effect on the formation energy against measurement, and it can differ much between functionals and between programs.", "The hull is built from a list of measured and predicted phases of these elements, in the same method. Most of those were relaxed by a learned potential and then loosely by DFT, which in a few left the potential's cell as it was.", "In our tests the cohesive energies of Th to Cm missed by up to 1 eV per atom.", "The density takes Pu's mass number as 244.", "A label such as Cl1 counts that element's sites, in the structure's order.", "The formation energy is relative to bcc K, fcc In, distorted δ-Pu (not its usual form, antiferromagnetic in r²SCAN+rVV10, unlike the real metal) and Cl₂ molecules.", "Our list of phases has no other structure of this formula, so none was compared.", "A partly filled 5f shell has several states in r²SCAN, and a calculation can end in one that is up to 0.1 eV per atom above the lowest, with another gap and another ranking of the magnetic orders.", "The moments on plutonium are the spins alone, without the orbital moment, which opposes the spin and is usually as large or larger. The real moments on plutonium, and their order, may be quite different, or they may vanish. With five 5f electrons plutonium's real moment is about 1 μB at most, and with six it is zero, so a larger spin here doesn't mean a larger real moment.", "Plutonium has no stable isotope, so this crystal is radioactive.", "r²SCAN+rVV10 can choose the wrong magnetic order, or give one to a crystal that really has none."], "caution": "Some of these results are doubtful; see the notes after them.", "structure": {"cell": {"a": 4.742, "b": 9.535, "c": 7.364, "beta": 91.02}, "sites": [["K", "1a", 0, 0, 0], ["In", "1b", 0, 0.5, 0], ["Pu", "2l", 0.5, 0.2494, 0.5], ["Cl", "2m", 0.4928, 0, 0.72], ["Cl", "2n", 0.4924, 0.5, 0.7169], ["Cl", "4o", 0.0021, 0.2488, 0.2803]], "relaxed_in": "r²SCAN+rVV10", "before_relaxation": {"source": "a calculated one from the Alexandria database", "space_group": "P2/m", "cell": {"a": 6.86, "b": 8.562, "c": 7.167, "beta": 92.53}, "sites": [["K", "1a", 0, 0, 0], ["In", "1b", 0, 0.5, 0], ["Pu", "2l", 0.5, 0.25, 0.5], ["Cl", "2m", 0.2922, 0, 0.6391], ["Cl", "2n", 0.2915, 0.5, 0.6368], ["Cl", "4o", 0.2648, 0.2507, 0.1941]]}}, "values": {"formation_energy_eV_per_atom": -2.198, "energy_above_hull_meV_per_atom": 49, "cohesive_energy_eV_per_atom": 3.99, "band_gap_eV": 0.67, "gap_is_direct": false, "least_direct_gap_eV": 0.76, "density_g_per_cm3": 4.62, "volume_Å3_per_atom": 27.74, "magnetic_order": "ferromagnetic", "kind_of_order_is_decided_in_this_method": false, "net_moment_μB_per_formula_unit": 10.0, "formation_energy_with_spin_orbit_eV_per_atom": -2.176, "band_gap_with_spin_orbit_eV": 0.65, "dimensions_of_bonding": 3, "is_polar": false, "nearest_neighbours_Å": {"Pu–Cl": 2.84, "K–Cl": 3.14, "In–Cl": 3.16}, "neighbours": {"K": "8 Cl at 3.14 Å [distorted KCl₈ cube]", "In": "8 Cl at 3.16 Å [distorted InCl₈ cube]", "Pu": "8 Cl at 2.84 to 2.90 Å [PuCl₈ cube]", "Cl1": "2 Pu at 2.88 Å and 2 K at 3.14 Å", "Cl2": "2 Pu at 2.87 Å and 2 In at 3.16 Å", "Cl3": "2 Pu at 2.84 and 2.90 Å, 1 K at 3.14 Å and 1 In at 3.16 Å"}, "lowest_mixture_of_other_formulas": [{"formula": "PuCl3", "space_group": "P6_3/m", "share_of_atoms": 0.333, "formation_energy_eV_per_atom": -2.514, "structure_is_from": "the Materials Project"}, {"formula": "In2PuCl5", "space_group": "Pnma", "share_of_atoms": 0.333, "formation_energy_eV_per_atom": -1.768, "structure_is_from": "Alexandria"}, {"formula": "K2PuCl5", "space_group": "Pnma", "share_of_atoms": 0.333, "formation_energy_eV_per_atom": -2.459, "structure_is_from": "the Materials Project"}], "energy_above_that_mixture_meV_per_atom": 49}, "notes_on_the_results": {"notes": ["DFT reaches this structure both by itself and after a learned potential has taken the relaxation's first steps. No distortion of lower symmetry was looked for, except any that an order of spins or orbitals brings, so the crystal may be unstable against one.", "The crystal's relaxation moved far from the starting structure.", "Through its 8 Cl, In shares edges with 2 In and 8 Pu. Through its 8 Cl, Pu shares edges with 4 In and 4 Pu. That count leaves out K.", "The magnetic order is undecided, since the states that were compared may fill their orbitals differently.", "The band gap is indirect, from the zone-boundary point k = (0, 0, 0.5) to the zone-boundary point k = (0.5, 0, −0.5). Both edges of the gap belong to the majority spin. The least direct gap within one spin lies at the zone-boundary point k = (0, 0, 0.5). r²SCAN puts the filled 5f levels of plutonium too high and the empty ones too low, so the real gap may be much wider than r²SCAN's, as it was by 1.5 to 2 eV in our tests of three dioxides. Here k is in the reciprocal axes of the conventional cell."]}, "run_times": {"relaxation_and_ground_state": ["The learned potential PET-OMat, first guess at the structure, which DFT may not use (12 atoms): 8 s on 4 vCPUs (AMD EPYC).", "r²SCAN+rVV10 single point, 2 runs (12 atoms, 24 k-points, spin-polarised): 2.2 to 2.3 min each on 4 vCPUs (Intel Xeon).", "r²SCAN+rVV10 single point, 35 runs (spin-polarised): from 11 s (12 atoms, 72 k-points, light settings) to 7.0 min (12 atoms, 128 k-points) on 16 vCPUs, summing to 37 min.", "r²SCAN+rVV10 relaxation, unconverged (12 atoms, 48 k-points, spin-polarised, 31 steps): 6.0 min on 16 vCPUs (AMD EPYC).", "r²SCAN+rVV10 relaxation, 10 runs (spin-polarised): from 58 s (12 atoms, 24 k-points, 6 steps) to 14 min (24 atoms, 36 k-points, 10 steps) on 16 vCPUs, summing to 45 min.", "r²SCAN+rVV10 relaxation, 4 runs (24 atoms, spin-polarised): from 13 min (60 k-points, 2 steps) to 32 min (36 k-points, 11 steps) on 32 vCPUs (Intel Xeon), summing to 92 min.", "r²SCAN+rVV10 single point with band energies, 3 runs (12 atoms, spin-polarised): from 53 s (40 k-points, bands at 18 k-points) to 5.0 min (120 k-points, bands at 125 k-points) on 16 vCPUs (Intel Xeon), summing to 9.8 min.", "r²SCAN+rVV10+SOC single point with band energies (12 atoms, 40 k-points, bands at 18 k-points): 4.0 min on 16 vCPUs (Intel Xeon).", "Together these used 76 vCPU-hours."]}}